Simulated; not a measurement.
{"formula": "Nb3MnRh4", "space_group": "Pmma", "property": "magnetic ground state among collinear orders", "method": {"name": "r²SCAN", "program": "dft", "known_error": "On metals of V to Ni other than oxides and halides in our tests, it told rightly whether a magnet has a net moment or is an antiferromagnet in 82 of 96, made strong magnets' net moments 14% too large on average, and gave moments to 13 of 22 that have no magnetic order. Its competing phases and elements may have used any of our builds. Put on one zero, their energies agreed within 0.13 meV per atom in nine of ten, but about one magnetic run in fifty ended in another state."}, "notes": ["The moments are spins alone, and a site's is that within a sphere whose radius is about 0.4 of its atom's shortest bond.", "A label such as Nb1 counts that element's sites, in the structure's order.", "Plain r²SCAN's moments in the antiferromagnetic metals that we tested were about right where the measured ones are large, but 1 to 2 μB too high where those are about 2 μB or less. Plain r²SCAN also gives moments, small or large, to many metals that have no magnetic order."], "caution": "Some of these results are doubtful; see the notes after them.", "values": {"magnetic_order": "antiferromagnetic", "kind_of_order_is_decided_in_this_method": true, "net_moment_μB_per_formula_unit": 0.0, "site_moments_μB": {"Nb1": [0.15, -0.15], "Nb3": [0.06, -0.06], "Mn": [3.79, -3.79], "Rh2": [0.07, -0.07]}, "list_of_orders": [{"order": "the ground state's order (spins opposed in none of the Mn–Mn pairs at 4.51 Å, all at 4.76 Å and none at 5.69 Å)", "energy_meV_per_magnetic_atom": -49}, {"order": "spins opposed in none of the Mn–Mn pairs at 4.51 Å, all at 4.76 Å and all at 5.69 Å", "energy_meV_per_magnetic_atom": -40}, {"order": "spins opposed in all of the Mn–Mn pairs at 4.51 Å, all at 4.76 Å and none at 5.69 Å", "energy_meV_per_magnetic_atom": -37}, {"order": "spins opposed in half of the Mn–Mn pairs at 4.51 Å, all at 4.76 Å and none at 5.69 Å", "energy_meV_per_magnetic_atom": -36}, {"order": "parallel spins", "energy_meV_per_magnetic_atom": 0}]}, "structure": {"cell": {"a": 9.022, "b": 5.67, "c": 4.765}, "sites": [["Nb", "2a", 0, 0, 0], ["Nb", "2e", 0.25, 0, 0.3885], ["Nb", "2f", 0.25, 0.5, 0.3601], ["Mn", "2b", 0, 0.5, 0], ["Rh", "4h", 0, 0.2545, 0.5], ["Rh", "4k", 0.25, 0.2564, 0.8715]], "relaxed_in": "r²SCAN", "starting_structure": "a calculated one from the Alexandria database"}, "ground_state": {"method": "r²SCAN", "program": "dft", "energy_above_hull_meV_per_atom": 18}, "notes_on_the_results": {"notes": ["By their coarse meshes of k-points, the list's energies can be several meV off.", "Spins are parallel out to 4.51 Å, and opposed in all of the Mn–Mn pairs at 4.76 Å and in none at 5.67 Å. The spins form alternating (001) layers, 4.8 Å apart.", "This is the lowest state found from 12 collinear starts. The list's distances and energies, per Mn, are from rougher runs with fewer k-points, on the structure relaxed from parallel spins. With the two compared states relaxed and with the full k-points, this state lies 52 meV per Mn below parallel spins. The list leaves out further states, from −22 up."]}}